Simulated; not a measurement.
{"formula": "BaLaCuS3", "space_group": "Cmcm", "property": "refractive index and optical absorption", "method": {"name": "r²SCAN+rVV10 by independent particles, moved to HSE06's gap, without excitons, local fields, phonons or spin–orbit coupling", "program": "dft", "known_error": "In our tests on 54 crystals with direct gaps over 1.2 eV, it missed the refractive index measured below the gap by 3% on average, while Abbe numbers were about a quarter too high, and absorption near the edge was often only half the measured."}, "notes": ["r²SCAN+rVV10 misplaces the f levels of La, so the transitions from or to them are unreliable.", "The onsets share the error of HSE06's gap. In our tests on 80 compounds of Cu or Ag, HSE06 missed the measured gap by 0.35 eV on average, and was usually too narrow.", "Coordinates of k are in the reciprocal axes of the conventional cell.", "The remaining notes are on the crystal's structure and ground state.", "r²SCAN+rVV10 puts Cu's and Ag's filled d levels too high, so such a compound's gap is typically 0.6 to 1.1 eV too narrow, and can close."], "caution": "The crystal's structure or ground state is in some doubt; see the notes after the results.", "values": {"refractive_index_at_long_wavelengths": 2.41, "electronic_permittivity": 5.79, "refractive_index_at_589_nm": 2.55, "refractive_index_at_589_nm_by_polarisation": {"along a": 2.59, "along b": 2.49, "along c": 2.58}, "birefringence_at_long_wavelengths": 0.091, "birefringence_at_589_nm": 0.102, "abbe_number": null, "onset_of_direct_absorption_at_1_per_μm_eV": 2.72, "onset_above_band_gap_eV": 0.47, "onset_of_direct_absorption_at_10_per_μm_eV": 3.87, "direct_absorption_at_589_nm_per_μm": 0, "efficiency_of_an_ideal_solar_cell_0.5_μm_thick_by_direct_absorption_percent": 6.8}, "structure": {"cell": {"a": 4.13, "b": 13.39, "c": 10.76}, "sites": [["Ba", "4c", 0, 0.2563, 0.25], ["La", "4a", 0, 0, 0], ["Cu", "4c", 0, 0.5333, 0.25], ["S", "4c", 0, 0.9338, 0.25], ["S", "8f", 0, 0.3631, 0.5758]], "relaxed_in": "r²SCAN+rVV10", "starting_structure": "a calculated one from the Alexandria database"}, "ground_state": {"method": "r²SCAN+rVV10", "program": "dft", "energy_above_hull_meV_per_atom": 19, "magnetic_order": "none"}, "notes_on_the_results": {"notes": ["Every transition is moved up by 0.76 eV, which makes the least direct gap 2.49 eV, as in HSE06. The band gap in HSE06 is 2.25 eV, and without phonons nothing is absorbed between the two.", "The transition across r²SCAN+rVV10's least direct gap, at the zone-boundary point k = (0, 1, 0), is weak: its Kane energy 2|p|²/m is 0.04 eV, as a mean over polarisations (0.11 along a, 0.00 along b and 0.00 along c). The first transition at that point whose mean Kane energy is 1 eV or more lies 1.16 eV higher.", "Some polarisation reaches 1 per μm at 2.65 eV, and at 3.03 eV all of them do, a spread of 0.38 eV. By axis, it is first reached at 2.87 eV along a, 2.65 eV along b and 3.03 eV along c.", "Up to 9 eV, the mean ε₂, smoothed by 0.1 eV, has peaks of 8.5 at 4.4 eV, 8.0 at 6.9 eV and 7.5 at 8.2 eV.", "The mean index rises by 0.1415 from 656 to 486 nm, for an Abbe number of 11.0, which doesn't count, since the crystal absorbs at or near those wavelengths.", "Sunlight (AM1.5G) offers 9.8 mA/cm² above the band gap of 2.25 eV, of which a film 500 nm thick on a mirror, with no reflection at its front, absorbs 3.9 by direct transitions. With only the radiative loss of a perfect absorber with that gap, a film's efficiency would be 6.8%.", "The remaining notes are on the crystal's structure and ground state.", "The crystal lies 19 meV per atom above another structure of this formula, one from the Materials Project in space group Pnma."]}, "run_times": {"this_property": ["HSE06 single point with band energies (12 atoms, 48 k-points, bands at 1 k-point): 18 s on 16 vCPUs (AMD EPYC).", "r²SCAN+rVV10 single point with independent-particle optics (12 atoms, 81 k-points, 147 bands, k·p interpolation between the k-points): 88 s on 4 vCPUs (Intel Xeon).", "r²SCAN+rVV10 single point with independent-particle optics (12 atoms, 81 k-points, 1 k-point for the optics, 56 empty bands): 23 s on 4 vCPUs (AMD EPYC).", "Together these used 12 vCPU-minutes."]}}